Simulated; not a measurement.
{"formula": "CoRhIr", "space_group": "P3m1", "property": "optical response and colour of a metal", "method": {"name": "r²SCAN", "program": "dft", "known_error": "In our tests on 21 metals, its reflectance near 633 nm missed the measured one by 4 percentage points in the median, but by 19 to 28 in copper, TiN and AuAl₂, and in an earlier test by 38 in VN."}, "notes": ["The spectrum is that of independent particles, without local fields or spin–orbit coupling. The free electrons' damping isn't calculated, but taken as 0.1 eV. The transitions between bands are smeared by 0.1 eV, and their lifetimes, which would smooth peaks and dips, are left out.", "A reflectance is a flat surface's at normal incidence, and the colour is that of its mirror reflection in daylight. They and ε are means over polarisations. The film is free-standing and has that mean ε, and the sunlight is AM1.5G. The sphere is far smaller than the wavelength, and a value for a range is a mean over photon energy. The dip is the lowest clear local minimum from 390 to 750 nm, and its place is only rough.", "These are the figures of the magnetic order that is given, and can change much with that order. The plasma energy and colour can be far off if the moments are false.", "The lowest plasmon is taken as the first energy at which ε₁ rises through zero with an ε₂ under 2, or under 5 if that zero is sharp.", "The remaining notes are on the crystal's structure and ground state.", "r²SCAN puts the magnetic metals Cr, Fe and Co too low in energy beside many of their compounds, so one that has been made can seem unstable, most of all where that element is among its competing phases.", "r²SCAN can give a metal moments that are too large, or that the real one lacks, and can choose the wrong order."], "values": {"unscreened_plasma_energy_of_free_electrons_eV": 6.45, "least_unscreened_plasma_energy_over_polarisations_eV": 3.77, "polarisation_of_plasmon_and_onset": "across c", "lowest_plasmon_eV": null, "interband_onset_eV": null, "reflectance_percent": {"450 nm": 70, "550 nm": 73, "633 nm": 78, "650 nm": 79}, "permittivity_at_633_nm": {"ε1": -26, "ε2": 27}, "dip_in_reflectance": {"wavelength_nm": 390, "reflectance_percent": 68}, "interband_ε2": {"0.5 eV": 193, "0.75 eV": 121, "1 eV": 81, "1.25 eV": 67, "1.5 eV": 45, "2 eV": 26, "3 eV": 17, "5 eV": 5.4}, "plasmonic_quality_−ε1/ε2_at_633_nm": 0.95, "colour_CIELAB": {"L*": 89, "a*": 1, "b*": 3, "C*": 3}, "sunlight_absorbed_by_an_opaque_piece_percent": 21, "daylight_through_a_10_nm_film_percent": 13, "width_of_hyperbolic_range_eV": 0.0, "absorption_of_a_small_sphere_in_water_um2_per_um3": {"400 to 700 nm": 8.9, "700 to 1350 nm": 1.7}, "mean_interband_ε2_from_800_to_2500_nm": 93}, "structure": {"cell": {"a": 2.666, "c": 6.405}, "sites": [["Co", "1a", 0, 0, 0], ["Rh", "1b", "1/3", "2/3", 0.3226], ["Ir", "1c", "2/3", "1/3", 0.6775]], "relaxed_in": "r²SCAN", "starting_structure": "a calculated one from the Alexandria database"}, "ground_state": {"method": "r²SCAN", "program": "dft", "energy_above_hull_meV_per_atom": 58, "magnetic_order": "antiferromagnetic"}, "notes_on_the_results": {"notes": ["The free electrons' plasma energy is 6.45 eV (7.4 across c and 3.8 along c). The plasmon is given for light polarised across c, where the crystal conducts best. That polarisation's ε₁ first rises through zero at 9.45 eV, but with an ε₂ of 2.7 that is too damped to count as a plasmon. With such a loss a zero counts only if its width is under a fifth of its energy, and this one's width is 3.29 eV. That polarisation has no plasmon up to 24 eV.", "For light polarised across c, the ε₂ of the transitions between bands is already over 1 at 0.3 eV, the lowest energy that is looked at, so no onset is given.", "The absorption of a small sphere of it in water has no strong, clear peak between 0.5 and 5 eV, but rises to 83 μm² per μm³ by 5 eV. The sphere's plasmon needs ε₁ near −3.5 and a small ε₂."]}, "run_times": {"this_property": ["r²SCAN single point with independent-particle optics (6 atoms, 1,444 k-points, 111 bands, k·p interpolation between the k-points, spin-polarised): 5.9 min on 4 vCPUs (Intel Xeon)."]}}